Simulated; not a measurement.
{"formula": "Ag3NbSe4", "space_group": "P-43m", "property": "large polarons", "method": {"name": "r²SCAN+rVV10, by Fröhlich's model and Feynman's solution of it, from the band masses, the Born charges and the vibrations at Γ, with the response to a field in r²SCAN", "program": "dft", "known_error": "In our tests on six simple semiconductors and halides, the electrons' coupling lay within 20% of the value that follows from measurements in five (listed by Devreese, arXiv:cond-mat/0004497) and was half of it in CuCl (whose measured phonon we took from memory), and holes, edges of d or f bands and compounds of Pb, Bi or Po weren't tested."}, "notes": ["Spin–orbit coupling is left out. Where an edge is made of the levels of Se, other than s levels, it can change that carrier's mass severalfold, and the other values change with the mass.", "Masses are in electron masses, at the polar phonons' energy from each band edge, and α is the Fröhlich coupling. The model leaves out short-range forces, which can trap a carrier whatever its α.", "The remaining notes are on the crystal's structure and ground state.", "r²SCAN+rVV10 puts Cu's and Ag's filled d levels too high, so such a compound's gap is typically 0.6 to 1.1 eV too narrow, and can close."], "structure": {"cell": {"a": 6.126}, "sites": [["Ag", "3c", 0, 0.5, 0.5], ["Nb", "1b", 0.5, 0.5, 0.5], ["Se", "4e", 0.2658, 0.2658, 0.2658]], "relaxed_in": "r²SCAN+rVV10", "starting_structure": "a calculated one, made by putting other elements into a structure from the Materials Project or the Crystallography Open Database and relaxing it with the learned potential PET-OMat"}, "values": {"electron_frohlich_coupling": 0.312, "electron_polaron_binding_meV": 7.6, "electron_polaron_mass_m_e": 1.3, "hole_frohlich_coupling": 0.239, "hole_polaron_binding_meV": 5.8, "hole_polaron_mass_m_e": 0.73, "mean_longitudinal_polar_phonon_meV": 24}, "ground_state": {"method": "r²SCAN+rVV10", "program": "dft", "energy_above_hull_meV_per_atom": 23, "magnetic_order": "none"}, "notes_on_the_results": {"notes": ["ε∞ is 5.51 and ε₀ is 5.88, and 1/ε∞ − 1/ε₀, as a mean over directions, is 0.0115. The longitudinal polar modes that screen most lie between 14 and 36 meV.", "Electrons, at X: the conductivity mass is 1.2, and α uses ⟨√m⟩² = 1.3. Summed over the polar modes, α is 0.31, and with a mean phonon of 24 meV the length √(ħ/2mω) is 11.2 Å. The polaron is bound by 7.6 meV, and its mass is 1.3.", "Holes, at R: the conductivity mass is 0.70, and α uses ⟨√m⟩² = 0.73, over 3 bands. Summed over the polar modes, α is 0.24, and with a mean phonon of 24 meV the length √(ħ/2mω) is 14.6 Å. The polaron is bound by 5.8 meV, and its mass is 0.73. By direction and band, the masses run from about 0.45 to 2.6 or more, so one mass stands for them only roughly."]}, "run_times": {"this_property": ["r²SCAN+rVV10 finite-difference Γ-point phonons with their ground state (8 atoms, 5×5×5 k-mesh): 29 s on 16 vCPUs (AMD EPYC).", "r²SCAN DFPT permittivity and Born charges with their ground state (8 atoms, 5×5×5 k-mesh, further k-points of its own for the field's response): 16 s on 16 vCPUs (AMD EPYC).", "r²SCAN+rVV10 single point with band energies, 2 runs (8 atoms, 54 k-points): 21 s (bands at 49 k-points) and 23 s (bands at 56 k-points) on 4 vCPUs (AMD EPYC).", "Together these used 15 vCPU-minutes."]}}